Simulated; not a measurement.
{"formula": "Co2(TeO3)F2", "space_group": "Pnma", "property": "lattice thermal conductivity", "of": {"temperature_K": 300}, "method": {"name": "the phonons' Boltzmann equation with three-phonon, four-phonon and isotope scattering but none by spins, and wave-like tunnelling between branches, on forces from r²SCAN+U", "program": "The DFT code, phono3py 4.13 and FourPhonon 1.3, with our own scripts for the force constants", "known_error": "In our test of r²SCAN near 300 K on 44 crystals that are bonded in three dimensions, it lay typically 13% above single crystals' measured values and 50% above polycrystals', and one in ten was off by a factor of 2. None of those was a metal or a magnet, or held hydrogen."}, "notes": ["The conductivity is a mean over directions, for the perfect lattice as it is at 0 K, whether or not that survives to this temperature.", "The force constants were fitted to the forces in 46 randomly displaced supercells, with Born charges found by perturbation theory with PBEsol+U, on the crystal as relaxed in that, with a U of 3.32 eV on Co.", "The forces are those of the antiferromagnetic state that was calculated, at 0 K. Heat that the spins carry is left out, and so is their scattering of phonons. That scattering would lower the lattice's part, above all where the spins are disordered. In our test at 300 K, MnF₂, MnO and MnTe, and NiO and Fe₂O₃ with a U, came out at 0.7 to 1.4 times their measured conductivities, but Cr₂O₃ at 3.4 times.", "The strongest bonds set the cubic forces' share, which says little of a loosely held atom.", "The carriers' medians are weighted by the heat that each mode carries, and that of the free path needn't be the product of the other two. These medians follow whichever modes still carry the heat, so more scattering can raise them.", "Branches are counted from the lowest at each wavevector.", "The phonons' mesh has 175 wavevectors, and a listed mode's share of the heat is that of all its equivalent wavevectors together. The modes nearest Γ also stand for the longer waves that the mesh misses, so their shares, and those of the lowest frequencies, depend on the mesh.", "Tunnelling between branches is in the conductivity, and is left out of the shares of the heat and of the medians.", "The heat capacity and the diffusivity too are the vibrations' alone.", "Wavevectors q are in the reciprocal axes of the conventional cell.", "The values leave out spin–orbit coupling.", "The remaining notes are on the crystal's structure and ground state.", "In our tests on oxides, the gap in r²SCAN with a U missed measured ones by 0.5 eV on average, and was about as often too wide as too narrow.", "r²SCAN+U can choose the wrong magnetic order, or give one to a crystal that really has none."], "structure": {"cell": {"a": 7.444, "b": 10.227, "c": 5.291}, "sites": [["Co", "8d", 0.0866, 0.0666, 0.2422], ["Te", "4c", 0.3013, 0.25, 0.6817], ["O", "4c", 0.1467, 0.25, 0.3935], ["O", "8d", 0.0407, 0.6166, 0.0842], ["F", "8d", 0.1619, 0.5419, 0.5752]], "relaxed_in": "r²SCAN+U (U = 2.3 eV on Co)", "starting_structure": "a measured one from the Crystallography Open Database"}, "values": {"conductivity_W_per_m_K": 4.2, "conductivity_by_axis_W_per_m_K": {"a": 3.6, "b": 5.6, "c": 3.3}, "isotopically_pure_conductivity_W_per_m_K": 4.2, "conductivity_in_100_nm_grains_W_per_m_K": 3.1, "conductivity_by_axis_within_one_100_nm_grain_W_per_m_K": {"a": 2.6, "b": 4.0, "c": 2.5}, "frequency_below_which_heat_is_carried_in_100_nm_grains_cm-1": {"50%": 67, "90%": 203}, "percent_of_heat_by_the_lowest_three_branches_in_100_nm_grains": 54, "lattice_thermal_diffusivity_mm2_per_s": 1.6, "isochoric_heat_capacity_MJ_per_m3_K": 2.69, "heat_carriers": {"median_free_path_nm": 27, "median_speed_km_per_s": 2.5, "median_lifetime_ps": 9.9, "percent_of_heat_capacity_that_carries_half_the_heat": 0.8}, "frequency_below_which_heat_is_carried_cm-1": {"50%": 54, "90%": 173}, "percent_of_heat_by_frequency_cm-1": {"0 to 50": 43, "50 to 100": 35, "100 to 150": 8, "150 to 200": 7, "200 to 250": 2, "250 to 300": 1, "over 300": 4}, "percent_of_heat_by_branch": {"1": 21, "2": 27, "3": 19, "4": 4, "5": 5, "6": 1, "7 to 96": 24}, "modes_that_carry_the_most_heat": [{"branch": 2, "at": "q = (0, 1/5, 0)", "equivalent_wavevectors": 2, "frequency_cm-1": 19, "speed_km_per_s": 2.9, "lifetime_ps": 140, "percent_of_heat": 4.9}, {"branch": 3, "at": "q = (0, 1/5, 0)", "equivalent_wavevectors": 2, "frequency_cm-1": 37, "speed_km_per_s": 5.4, "lifetime_ps": 32, "percent_of_heat": 3.9}, {"branch": 2, "at": "q = (1/5, 0, 0)", "equivalent_wavevectors": 2, "frequency_cm-1": 26, "speed_km_per_s": 2.8, "lifetime_ps": 68, "percent_of_heat": 3.6}, {"branch": 3, "at": "q = (0, 1/5, 1/7)", "equivalent_wavevectors": 4, "frequency_cm-1": 52, "speed_km_per_s": 4.4, "lifetime_ps": 13, "percent_of_heat": 2.5}, {"branch": 3, "at": "q = (1/5, 1/5, 0)", "equivalent_wavevectors": 4, "frequency_cm-1": 54, "speed_km_per_s": 4.3, "lifetime_ps": 13, "percent_of_heat": 2.5}, {"branch": 2, "at": "q = (0, 1/5, 1/7)", "equivalent_wavevectors": 4, "frequency_cm-1": 31, "speed_km_per_s": 2.7, "lifetime_ps": 26, "percent_of_heat": 2.0}, {"branch": 3, "at": "q = (0, 0, 1/7)", "equivalent_wavevectors": 2, "frequency_cm-1": 39, "speed_km_per_s": 3.9, "lifetime_ps": 20, "percent_of_heat": 2.0}, {"branch": 1, "at": "q = (1/5, 1/5, 1/7)", "equivalent_wavevectors": 8, "frequency_cm-1": 36, "speed_km_per_s": 2.5, "lifetime_ps": 18, "percent_of_heat": 2.0}], "heat_capacity_weighted_anharmonic_linewidth_percent_of_frequency": 2.3, "cubic_forces_at_classical_thermal_displacements_percent_of_harmonic": 17, "four_phonon_percent_of_heat_carrying_phonons_scattering": 5, "tunnelling_percent_of_conductivity": 11}, "ground_state": {"method": "r²SCAN+U", "program": "dft", "energy_above_hull_meV_per_atom": 0, "magnetic_order": "antiferromagnetic"}, "notes_on_the_results": {"notes": ["The conductivity would be 5% higher without four-phonon scattering, and unchanged in the relaxation-time approximation.", "Our own correction for the longest sound waves, which phono3py's mesh samples poorly, gives 14% of the conductivity.", "The grains' walls are taken to scatter every phonon. The conductivity in grains includes 0.48 W/(m K) of tunnelling, which was calculated again with the walls' scattering added to the modes' widths. The values by axis within one grain include tunnelling.", "Tunnelling isn't calculated again for the mean values without four-phonon scattering and with one isotope of each element, but is held at 0.48 W/(m K).", "By the fitted force constants, the lowest optical mode at Γ is 73 cm⁻¹, with 46% of its kinetic energy on Te and 38% on Co; and the lowest mode of the waves that double the cell, at q = (0, 1/2, 0), is 46 cm⁻¹, moving the atoms mostly along c, with 39% of its kinetic energy on Te, 37% on Co, 14% on O and 11% on F. A mode can be low because its atoms are heavy, so these shares needn't show which atom is held most loosely.", "A separate calculation of its harmonic spectrum, by frozen waves, found no imaginary mode at its own wavevectors."]}, "run_times": {"this_property": ["Drawing of randomly displaced supercells: 3 s on 4 vCPUs (AMD EPYC).", "r²SCAN+U single point, 50 runs (spin-polarised): from 36 s (96 atoms, 3 k-points) to 23 min (160 atoms, 6 k-points) on 16 vCPUs (AMD EPYC), summing to 2.5 h.", "PBEsol+U single point, 3 runs (32 atoms, spin-polarised): from 19 s (45 k-points) to 30 s (96 k-points) on 16 vCPUs (AMD EPYC), summing to 69 s.", "PBEsol+U search for the lowest filling of the orbitals (32 atoms, 8 k-points, spin-polarised, light settings): 6.6 min on 4 vCPUs (Intel Xeon).", "PBEsol+U relaxation (32 atoms, 45 k-points, spin-polarised, 6 steps): 35 s on 16 vCPUs (AMD EPYC).", "PBEsol+U single point with band energies, 2 runs (32 atoms, 96 k-points, spin-polarised): 34 s (bands at 21 k-points) and 55 s (bands at 76 k-points) on 16 vCPUs (AMD EPYC).", "PBEsol+U DFPT permittivity and Born charges with their ground state (32 atoms, 54 k-points, spin-polarised): 23 min on 16 vCPUs (AMD EPYC).", "phono3py and FourPhonon, phonon Boltzmann transport with three-phonon scattering and randomly sampled four-phonon processes, after a fit of force constants to given forces (32 atoms, 175 three-phonon q-points): 4.8 min on 16 vCPUs (AMD EPYC).", "Together these used 49 vCPU-hours."]}}